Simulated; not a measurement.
{"property": "XPS core-level shifts at a defect", "host": "wurtzite AlN", "formula": "AlN", "space_group": "P6_3mc", "defect": "Be on a site of Al next to Sc on a site of Al", "symbol": "Be_Al–Sc_Al(-1)", "charge": -1, "series": ["Core-level shifts of Be in wurtzite AlN", "Core-level shifts of Sc in wurtzite AlN", "Core-level shifts of the host's atoms around a guest on a site of Al next to Sc on a site of Al in wurtzite AlN"], "method": "Every value is calculated by DFT, and not measured, in the plane-wave PAW program VASP 6.6.1. The cell has 160 sites, on a lattice from r²SCAN in our DFT code, with one mean-value k-point, a cutoff of 410 eV and the PAW files Al_GW, Be_GW, N and Sc_sv. The start is the lowest state of this charge in an earlier search of many sites, shapes and spins, in r²SCAN and HSE06. Its relaxation is in the meta-GGA r²SCAN, as a closed shell. That state's bonds, charges and core levels are used to choose at most three atoms, within 5.5 Å of the defect. On that structure, r²SCAN, the screened hybrid HSE06 and the GGA PBEsol give each one's binding energy as the difference of two total energies (ΔSCF), without and with a whole core hole. Its electron leaves the cell, the valence electrons relax, and the atoms and the other core electrons are held. The hole has no spin, and there is no spin–orbit coupling. Such an energy holds a constant of the PAW file, so only its shift is given, from a reference in the same supercell. Our own code aligns each cell with the perfect one by its far atoms' core levels, and takes out the potential of a charged defect's images, as Kumagai and Oba's point charges (Phys. Rev. B 89, 195205) in the crystal's calculated static permittivity. Bader charges are from critic2, with the smooth valence density summed in the whole density's basins, so they can differ from all-electron ones. The warm-ups start from neutral atoms' density, which in a charged cell draws a harmless warning from VASP's mixer (BRMIX).", "definitions": "A positive shift is to a higher binding energy. It's that between two peaks of one sample, with one Fermi level, in the limit of few defects. A defect that moves the Fermi level also moves all the peaks together, which isn't counted. A charged defect's own potential is counted, with no screening by free carriers or by a nearby defect of the other sign. The initial-state part is from the Kohn–Sham core level in the ground state, and the screening part is the rest, which is negative where the electrons screen the hole better than at the reference. The final state is the one that an SCF with a closed shell reached, and there are no satellites, widths or intensities. Few atoms lie beside a dilute defect, so a shift doesn't show that its peak could be seen. A small v is a vacancy.", "lab_check": "This method missed its lab check, whose mark was a mean miss of 25%. On 36 shifts of a host's atom with one or two known bonds changed, r²SCAN's mean miss was 0.63 eV, or 56% of the measured shifts' mean size (59% in HSE06 and 52% in PBEsol). Of the 34 that were measured at 0.3 eV or more, it gave 33 the right sign and 1 almost no shift, but it gave the smaller shift of Si–H in silicon the wrong sign. All are lines of O, C, Si, Ge or As, so no metal's line was checked, and none was measured at a lone defect in a bulk crystal. They are of the same bond at a surface, at an interface or in a film, where its strain, screening and charge differ. Our shift was too large in 13 of the 14 where our defect was charged (mostly O–H), and too small in 15 of the 22 where it was neutral. On 6 shifts between two forms of a guest, mostly in heavily doped or implanted samples, r²SCAN's mean miss was 2.55 eV (89%), with every sign right. Most of that miss is from two shifts in SiO₂ between forms of opposite charge, which it made about 2.5 times too large.", "known_error": "In our tests in r²SCAN, a cell about twice as large moved 35 shifts at 16 charged defects by a mean 0.02 eV (1.5% of their mean size) and at most 0.08, and 12 shifts at 6 neutral ones by a mean 0.04 eV (6%) and at most 0.15, at a deep defect in silicon. A cutoff of 600 eV with harder PAW files for the light elements moved 20 shifts by a mean 0.01 eV (0.7%). Like atoms' core levels in the perfect cells differ by up to 0.04 eV, and mostly by under 0.01, so a shift of under 0.1 eV means little. Searching 61 defects again, with three times the random moves, found a lower state at 7 of their 183 stable charges (4%).", "notes": ["For Be 1s, r²SCAN's initial-state shifts are rough, and so are its screening parts. The whole shifts aren't affected."], "lines": [{"line": "Be 1s", "atom": "Be1", "which": "the defect's own Be", "neighbours_in_r²SCAN": "4 N at 1.78 to 1.92 Å", "Bader_charge_in_r²SCAN_e": 1.7, "against": "the line of Be_Al(-1) in the same crystal", "shift_eV": {"r²SCAN": 0.0, "HSE06": 0.01, "PBEsol": 0.0}, "agreement_between_methods": "The three methods agree that it's within 0.1 eV of zero. They span 0.01 eV.", "alignment_and_images_included_in_r²SCAN_eV": 0.02, "reference_sites_in_r²SCAN": [{"neighbours": "4 N at 1.83 to 1.84 Å", "Bader_charge_e": 1.7}]}, {"line": "Sc 2p", "atom": "Sc2", "which": "the defect's own Sc", "neighbours_in_r²SCAN": "5 N at 2.01 to 2.82 Å", "Bader_charge_in_r²SCAN_e": 1.85, "against": "the line of Sc_Al(0) in the same crystal", "shift_eV": {"r²SCAN": -0.59, "HSE06": -0.59, "PBEsol": -0.58}, "agreement_between_methods": "The three methods agree on the sign. They span 0.01 eV, or 2% of their mean size.", "parts_in_r²SCAN_eV": {"initial_state": -0.57, "screening": -0.02}, "alignment_and_images_included_in_r²SCAN_eV": -0.46, "reference_sites_in_r²SCAN": [{"neighbours": "4 N at 2.04 to 2.08 Å", "Bader_charge_e": 1.85}]}, {"line": "N 1s", "atom": "N3", "which": "the N whose bonds the defect changes most, or one of several such, which is on or near a site of its own, 1.8 Å from the nearest part of the defect", "neighbours_in_r²SCAN": "1 Be at 1.78 Å, 2 Al at 1.84 Å and 1 Sc at 2.01 Å", "Bader_charge_in_r²SCAN_e": -2.23, "against": "the line of N in the perfect crystal", "shift_eV": {"r²SCAN": -1.37, "HSE06": -1.36, "PBEsol": -1.28}, "agreement_between_methods": "The three methods agree on the sign. They span 0.09 eV, or 7% of their mean size.", "parts_in_r²SCAN_eV": {"initial_state": -1.18, "screening": -0.19}, "alignment_and_images_included_in_r²SCAN_eV": -0.45, "reference_sites_in_r²SCAN": [{"neighbours": "4 Al at 1.89 to 1.90 Å", "Bader_charge_e": -2.4}]}], "structure_in_r²SCAN": {"shape": "One Be lies on a 4-fold site of Al, with 4 N at 1.78 to 1.92 Å. One Sc lies on a 4-fold site of Al, with 5 N at 2.01 to 2.82 Å. Those two atoms are 2.94 Å apart.", "largest_force_eV_per_Å": 0.03, "nearest_and_most_shifted_atoms": {"columns": "atom, x, y and z (Å from the defect's middle), Bader charge (e), and initial-state shift (eV; Al 2p, Be 1s, N 1s and Sc 2p) from its own site in the perfect crystal, or for one of the defect's own atoms from its reference", "rows": ["Be1 0.000 -0.919 -1.150 +1.70 +0.01", "Sc2 0.000 0.919 1.150 +1.85 -0.57", "N3 0.000 -1.024 0.625 -2.23 -1.18", "N4 -1.516 -1.716 -1.752 -2.40 -0.91", "N5 1.516 -1.717 -1.752 -2.40 -0.91", "N6 0.000 0.929 -1.671 -2.38 -0.58", "N7 -1.708 1.943 0.667 -2.26 -0.77", "N8 1.709 1.943 0.666 -2.26 -0.77", "N9 0.001 0.957 3.274 -2.28 -0.53", "Al10 1.575 1.855 -1.209 +2.39 -0.59", "Al11 -1.575 1.855 -1.209 +2.39 -0.59", "Al12 -1.539 -3.496 -1.180 +2.40 -0.54", "Al13 1.539 -3.497 -1.180 +2.40 -0.53", "Al14 -1.550 -1.772 1.276 +2.40 -0.61", "Al15 1.550 -1.773 1.276 +2.40 -0.61", "Al16 -1.533 -1.722 -3.624 +2.39 -0.55"]}, "references": {"Be_Al(-1)": "One Be lies on a 4-fold site of Al, with 4 N at 1.83 to 1.84 Å.", "Sc_Al(0)": "One Sc lies on a 4-fold site of Al, with 4 N at 2.04 to 2.08 Å."}, "primitive_cell_Å": ["3.1071 0.0000 0.0000", "-1.5536 2.6908 0.0000", "0.0000 0.0000 4.9789"], "supercell_matrix": [[-4, 0, 0], [1, -2, 2], [2, 5, 0]], "nearest_image_Å": 12.4}, "run_times": ["r²SCAN relaxation in VASP, with core levels and a triplet's single point, 3 runs (160 atoms): 354 to 482 s each on 16 vCPUs (AMD EPYC, Intel Xeon).", "r²SCAN relaxation of the perfect cell in VASP, with core levels (160 atoms): 205 s on 16 vCPUs (AMD EPYC).", "r²SCAN single point in VASP, and its Bader charges in critic2, 4 runs (160 atoms): 126 to 406 s each on 16 vCPUs (AMD EPYC, Intel Xeon).", "r²SCAN single points without a core hole and with each, in VASP, from a semilocal warm-up, 4 runs (160 atoms): 277 to 1,465 s each on 16 vCPUs (AMD EPYC, Intel Xeon).", "HSE06 single point without a core hole, in VASP, from a semilocal warm-up, 4 runs (160 atoms): 310 to 741 s each on 16 vCPUs (AMD EPYC, Intel Xeon).", "HSE06 single point with a core hole, in VASP, from a semilocal warm-up, 6 runs (160 atoms): 400 to 920 s each on 16 vCPUs (AMD EPYC, Intel Xeon).", "PBEsol single points without a core hole and with each, in VASP, from a semilocal warm-up, 4 runs (160 atoms): 100 to 422 s each on 16 vCPUs (AMD EPYC, Intel Xeon).", "PBEsol single point without a core hole, in VASP, from a semilocal warm-up (160 atoms): 59 s on 16 vCPUs (Intel Xeon)."]}